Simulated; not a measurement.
{"material": "amorphous Ta₀.₈Si₀.₂O₁.₄₆N₀.₆₃ on Si", "family": "amorphous insulators on silicon, germanium and other cubic channels", "design": {"channel": "Si", "host": "Ta", "guest": "Si", "share": 0.2, "nitrogen": 0.3}, "what": "one cell of amorphous Ta₀.₈Si₀.₂O₁.₄₆N₀.₆₃", "formula": "Ta28N22O51Si7", "method": "Quenched from the melt with the learned potential PET-MAD, which also gave the vibrations, and relaxed with its cell in r²SCAN (our DFT code). The gap with vibrations is from one snapshot, so its difference from the gap at rest is noisy. A gap is at Γ. It passes over one filled level for every 20 anions, and up to as many empty ones that are spread over fewer than ten atoms. The optical permittivity is from r²SCAN in VASP.", "check_against_measurements": {"summary": "This method failed its check, against internal photoemission from one group on 12 channels and photoemission from seven groups on silicon. Between channels, a change in the insulator's conduction edge over the channel's valence edge was 0.68 eV off (root mean square), where 0.5 was allowed and predicting no change gives 0.70. A change of insulator was 0.69 eV off for electrons, against 0.64, and 0.87 for holes, against 0.92. Without silica, both were about twice as far off as predicting no change. Against internal photoemission, the conduction edges of insulators other than silica lay 0.5 eV too low on silicon, on average, and 0.5 eV too high on germanium. Barriers for holes were 0.7 eV too high on average, and Al₂O₃'s and HfO₂'s on silicon 0.9 to 2.3 eV too high. Nine of the alloy channels weren't compared, SiGe among them. The channel's gap, which the barrier for electrons subtracts, is unchecked, as are the density, the permittivity and the bonds.", "properties": {}}, "caveats": ["By our own rule, a cell is partly crystallised if its cations' strongest Bragg peak is over half a perfect crystal's. Glassy ones have 0.15 to 0.4 of it, and some lie between.", "The hybrid's gaps of these glasses can miss those of real films by about 2 eV either way. Silica's is 9.9 eV against a measured 8.9 (Afanas'ev and Stesmans, 2000)."], "quench_ps": 14.1, "partly_crystallised": false, "density_g_cm3": 6.732, "optical_permittivity_zz": 4.32, "gap_ev": {"r2scan": 2.743, "hse06": 3.55, "dielectric_dependent_pbe0": 4.155, "dielectric_dependent_pbe0_with_vibrations": 4.049}, "cations": {"Si": {"anions_around": 4.143, "median_bond_angstrom": 1.63}, "Ta": {"anions_around": 5.5, "median_bond_angstrom": 1.977}}, "largest_force_left_ev_angstrom": 0.043, "structure_from_learned_potential": {"lattice_angstrom": [[11.726, 0.0, 0.0], [0.0, 11.726, 0.0], [0.0, 0.0, 11.726]], "sites_fractional": [["O", 0.0628, 0.1768, 0.9611], ["Si", 0.1444, 0.3862, 0.5761], ["N", 0.7052, 0.6135, 0.1724], ["O", 0.0819, 0.8158, 0.4049], ["Ta", 0.1858, 0.5206, 0.3244], ["Si", 0.4196, 0.9285, 0.084], ["N", 0.1625, 0.1858, 0.2605], ["O", 0.2446, 0.4173, 0.6651], ["Ta", 0.1207, 0.8976, 0.0778], ["O", 0.2095, 0.5905, 0.9969], ["O", 0.1548, 0.3522, 0.8617], ["O", 0.7008, 0.3012, 0.8392], ["Ta", 0.8477, 0.3624, 0.8692], ["O", 0.8386, 0.623, 0.686], ["O", 0.6357, 0.3668, 0.0749], ["O", 0.274, 0.1567, 0.8503], ["Ta", 0.9935, 0.5906, 0.6995], ["Ta", 0.8411, 0.2719, 0.3091], ["N", 0.9699, 0.7239, 0.8521], ["N", 0.8547, 0.0814, 0.3426], ["O", 0.8447, 0.9192, 0.8413], ["O", 0.5427, 0.053, 0.242], ["O", 0.6462, 0.0289, 0.425], ["O", 0.7763, 0.0937, 0.1102], ["N", 0.2196, 0.427, 0.2039], ["Ta", 0.5737, 0.3276, 0.2198], ["Ta", 0.5764, 0.3998, 0.8808], ["O", 0.6323, 0.8916, 0.7957], ["N", 0.9396, 0.513, 0.8508], ["O", 0.5901, 0.097, 0.8563], ["N", 0.6743, 0.2232, 0.2974], ["O", 0.4015, 0.6541, 0.1309], ["O", 0.0682, 0.7108, 0.613], ["Ta", 0.2123, 0.9258, 0.4117], ["Ta", 0.592, 0.777, 0.8904], ["Ta", 0.9341, 0.7513, 0.3897], ["O", 0.6499, 0.4682, 0.4812], ["N", 0.5201, 0.2348, 0.5028], ["O", 0.4291, 0.8668, 0.2058], ["N", 0.4208, 0.0677, 0.0479], ["Ta", 0.4319, 0.1231, 0.9039], ["O", 0.0204, 0.9048, 0.7085], ["Ta", 0.4196, 0.7208, 0.282], ["O", 0.646, 0.6562, 0.7931], ["O", 0.3993, 0.9733, 0.814], ["N", 0.4292, 0.2489, 0.2607], ["O", 0.092, 0.0408, 0.4212], ["N", 0.8472, 0.8628, 0.4659], ["Ta", 0.0425, 0.0836, 0.2742], ["Si", 0.996, 0.6633, 0.1765], ["O", 0.3481, 0.0445, 0.4092], ["O", 0.0962, 0.2595, 0.588], ["Ta", 0.7272, 0.0315, 0.8044], ["Ta", 0.786, 0.4742, 0.1011], ["N", 0.2831, 0.8846, 0.0236], ["O", 0.9293, 0.2984, 0.7466], ["Ta", 0.6123, 0.3438, 0.5769], ["Ta", 0.2732, 0.2755, 0.1939], ["O", 0.4759, 0.2832, 0.9207], ["Ta", 0.7036, 0.0512, 0.2486], ["N", 0.7361, 0.4931, 0.9257], ["O", 0.2069, 0.8993, 0.5719], ["Ta", 0.9301, 0.2509, 0.5881], ["Ta", 0.3733, 0.598, 0.9791], ["O", 0.8368, 0.1297, 0.8924], ["N", 0.0744, 0.7438, 0.0798], ["N", 0.7403, 0.7503, 0.9702], ["Ta", 0.7971, 0.6313, 0.8535], ["Ta", 0.684, 0.5576, 0.3435], ["O", 0.5165, 0.5256, 0.9727], ["O", 0.1854, 0.4216, 0.4515], ["Si", 0.9716, 0.8713, 0.8346], ["O", 0.5613, 0.6816, 0.3455], ["O", 0.3241, 0.8124, 0.3805], ["O", 0.2042, 0.8007, 0.7668], ["Ta", 0.7581, 0.7613, 0.1368], ["Si", 0.226, 0.4515, 0.7975], ["O", 0.9992, 0.0223, 0.1173], ["Si", 0.1241, 0.8313, 0.6561], ["Ta", 0.051, 0.6118, 0.9517], ["Ta", 0.7972, 0.0121, 0.4903], ["N", 0.9145, 0.3149, 0.4397], ["N", 0.9351, 0.5704, 0.0764], ["N", 0.05, 0.61, 0.2977], ["O", 0.0306, 0.4669, 0.6049], ["Ta", 0.3186, 0.851, 0.8646], ["O", 0.9182, 0.0966, 0.5706], ["N", 0.8726, 0.3258, 0.0265], ["Ta", 0.9136, 0.1597, 0.0326], ["N", 0.4181, 0.7211, 0.8766], ["N", 0.7796, 0.4248, 0.2586], ["O", 0.1404, 0.5642, 0.7969], ["O", 0.3441, 0.4796, 0.8581], ["Si", 0.184, 0.2314, 0.9234], ["O", 0.7537, 0.2807, 0.6013], ["O", 0.2591, 0.2588, 0.0362], ["O", 0.3213, 0.6035, 0.3392], ["O", 0.5517, 0.4085, 0.7189], ["O", 0.0594, 0.925, 0.9279], ["O", 0.7295, 0.0441, 0.651], ["O", 0.1559, 0.9452, 0.2362], ["Ta", 0.4821, 0.128, 0.3799], ["O", 0.5478, 0.4654, 0.2865], ["O", 0.8146, 0.6294, 0.4058], ["O", 0.6925, 0.8863, 0.2062], ["O", 0.5225, 0.8673, 0.0104], ["O", 0.9522, 0.22, 0.1993], ["N", 0.9007, 0.7682, 0.2257]]}, "structure_after_r2scan": {"lattice_angstrom": [[11.08, -0.105, -0.011], [-0.105, 11.684, -0.311], [-0.011, -0.311, 12.18]], "sites_fractional": [["O", 0.0607, 0.1826, 0.9507], ["Si", 0.1466, 0.3954, 0.5705], ["N", 0.7027, 0.6097, 0.1783], ["O", 0.0886, 0.8086, 0.4178], ["Ta", 0.1973, 0.516, 0.3231], ["Si", 0.4485, 0.9636, 0.1121], ["N", 0.1717, 0.1756, 0.2412], ["O", 0.2545, 0.4342, 0.654], ["Ta", 0.1297, 0.8939, 0.0943], ["O", 0.1951, 0.533, 0.9967], ["O", 0.1715, 0.3453, 0.8342], ["O", 0.6803, 0.3232, 0.8057], ["Ta", 0.8339, 0.3426, 0.8634], ["O", 0.817, 0.6183, 0.7015], ["O", 0.623, 0.3528, 0.0861], ["O", 0.2717, 0.1408, 0.8477], ["Ta", 0.9834, 0.5917, 0.7053], ["Ta", 0.837, 0.2721, 0.3064], ["N", 0.9644, 0.7171, 0.8548], ["N", 0.8531, 0.0734, 0.3304], ["O", 0.8686, 0.9396, 0.8741], ["O", 0.5298, 0.0374, 0.2187], ["O", 0.6303, 0.0277, 0.4165], ["O", 0.7705, 0.0841, 0.1], ["N", 0.2456, 0.4154, 0.21], ["Ta", 0.5782, 0.3322, 0.2295], ["Ta", 0.5467, 0.4285, 0.8579], ["O", 0.6454, 0.8779, 0.8029], ["N", 0.9249, 0.5031, 0.8473], ["O", 0.5974, 0.0962, 0.8441], ["N", 0.6659, 0.2096, 0.3013], ["O", 0.3682, 0.6466, 0.1508], ["O", 0.066, 0.7067, 0.623], ["Ta", 0.2116, 0.9351, 0.4255], ["Ta", 0.5781, 0.7893, 0.9099], ["Ta", 0.9373, 0.7486, 0.3768], ["O", 0.6489, 0.4771, 0.4767], ["N", 0.5092, 0.2484, 0.4972], ["O", 0.4424, 0.8523, 0.1968], ["N", 0.4269, 0.0965, 0.0483], ["Ta", 0.4373, 0.1284, 0.9043], ["O", 0.0251, 0.8997, 0.7227], ["Ta", 0.4228, 0.7298, 0.2887], ["O", 0.6102, 0.6378, 0.8267], ["O", 0.4082, 0.9591, 0.8471], ["N", 0.4323, 0.2431, 0.2633], ["O", 0.0927, 0.0503, 0.4131], ["N", 0.8394, 0.8623, 0.4475], ["Ta", 0.0426, 0.0799, 0.267], ["Si", 0.0109, 0.6593, 0.1661], ["O", 0.348, 0.0505, 0.4126], ["O", 0.1051, 0.2646, 0.5794], ["Ta", 0.7364, 0.0211, 0.7991], ["Ta", 0.7745, 0.4633, 0.0943], ["N", 0.293, 0.917, 0.0548], ["O", 0.9243, 0.2897, 0.7407], ["Ta", 0.6065, 0.3623, 0.5718], ["Ta", 0.2868, 0.2643, 0.1731], ["O", 0.4708, 0.2939, 0.8925], ["Ta", 0.7058, 0.0431, 0.2337], ["N", 0.7181, 0.4841, 0.9381], ["O", 0.2042, 0.9088, 0.5778], ["Ta", 0.9297, 0.2555, 0.5816], ["Ta", 0.3582, 0.593, 0.0046], ["O", 0.8261, 0.1559, 0.8877], ["N", 0.0958, 0.7288, 0.0674], ["N", 0.7345, 0.7469, 0.9776], ["Ta", 0.781, 0.6221, 0.8631], ["Ta", 0.679, 0.562, 0.343], ["O", 0.4989, 0.5135, 0.0004], ["O", 0.1761, 0.4319, 0.4497], ["Si", 0.9857, 0.8642, 0.8453], ["O", 0.5745, 0.6949, 0.3523], ["O", 0.3334, 0.8267, 0.3826], ["O", 0.2295, 0.7994, 0.7559], ["Ta", 0.763, 0.7517, 0.1372], ["Si", 0.2377, 0.4569, 0.7855], ["O", 0.0089, 0.0202, 0.1059], ["Si", 0.1334, 0.8291, 0.662], ["Ta", 0.0469, 0.5982, 0.9491], ["Ta", 0.789, 0.0095, 0.4799], ["N", 0.9164, 0.3103, 0.4338], ["N", 0.9275, 0.5692, 0.0721], ["N", 0.0622, 0.6061, 0.2808], ["O", 0.0205, 0.4637, 0.6103], ["Ta", 0.2946, 0.8602, 0.8933], ["O", 0.917, 0.1008, 0.554], ["N", 0.8688, 0.3259, 0.0268], ["Ta", 0.9125, 0.1653, 0.0299], ["N", 0.3979, 0.7319, 0.9248], ["N", 0.7651, 0.4166, 0.256], ["O", 0.1413, 0.5646, 0.7972], ["O", 0.3638, 0.4954, 0.8435], ["Si", 0.1888, 0.2363, 0.9099], ["O", 0.7514, 0.291, 0.5919], ["O", 0.2628, 0.2791, 0.0185], ["O", 0.3293, 0.6094, 0.3572], ["O", 0.5328, 0.4328, 0.6987], ["O", 0.1058, 0.8998, 0.924], ["O", 0.7399, 0.0196, 0.6493], ["O", 0.1469, 0.9306, 0.2484], ["Ta", 0.488, 0.1377, 0.3797], ["O", 0.5334, 0.4737, 0.2923], ["O", 0.8289, 0.6225, 0.4053], ["O", 0.6991, 0.8765, 0.2142], ["O", 0.5499, 0.901, 0.0253], ["O", 0.9488, 0.216, 0.1929], ["N", 0.9185, 0.7701, 0.2168]]}, "run_times": ["r²SCAN and HSE06 on the channel's crystal in our DFT code (8 atoms): 26 s on 16 vCPUs (Intel Xeon).", "melt, quench and vibrations of the glass with PET-MAD, 6 runs (108 atoms): 2,252 to 3,412 s each on 4 vCPUs (AMD EPYC).", "r²SCAN relaxation of the glass in our DFT code, 6 runs (108 atoms): 176 to 829 s each on 16 vCPUs (AMD EPYC, Intel Xeon).", "levels of the glass in our DFT code, once with HSE06 and twice with dielectric-dependent PBE0, 6 runs (108 atoms): 204 to 554 s each on 16 vCPUs (AMD EPYC, Intel Xeon).", "melt and quench of the insulator on the channel with PET-MAD, 10 runs (210 atoms): 509 to 2,098 s each on 16 vCPUs (AMD EPYC, Intel Xeon).", "r²SCAN relaxation of the stack in our DFT code, 10 runs (210 atoms): 79 to 301 s each on 16 vCPUs (AMD EPYC, Intel Xeon)."]}